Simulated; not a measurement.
{"material": "amorphous Ca₀.₇Y₀.₃O₁.₁₅ on 4H-SiC", "family": "amorphous insulators on GaN and silicon carbide", "design": {"channel": "4H-SiC", "host": "Ca", "guest": "Y", "share": 0.3, "nitrogen": 0}, "what": "one cell of amorphous Ca₀.₇Y₀.₃O₁.₁₅", "formula": "Ca33Y14O54", "method": "Quenched from the melt with the learned potential PET-MAD, which also gave the vibrations, and relaxed with its cell in r²SCAN (our DFT code). The gap with vibrations is from one snapshot, so its difference from the gap at rest is noisy. A gap is at Γ. It passes over one filled level for every 20 anions, and up to as many empty ones that are spread over fewer than ten atoms. Our DFT code is version 0.2.0, and VASP is version 6.6.1, in our patched build r10. PET-MAD gives forces in two ways, as the gradient of its energy and by a quicker direct prediction, which needn't agree with it. This cell was quenched with the gradient, and the glasses in the method's own check against measurements with the direct forces. The optical permittivity is from r²SCAN in VASP.", "check_against_measurements": {"summary": "Barriers for holes were compared with 18 photoemission values from three groups, mostly of simple oxides on GaN. A change of insulator within one group's values was 0.63 eV off, against 1.03 eV for predicting no change, but among the metal oxides alone it was hardly better than predicting no change. Barriers for electrons failed the same check (1.6 eV off, no better than no change), and oxynitrides, the interface's own dipole and the other properties are unchecked.", "properties": {"barrier for holes": {"bar": "missed, with an error in a change of 0.63 eV, where 0.5 was allowed and predicting no change gives 1.03", "least_change_taken_as_resolved": "0.65 eV"}}, "failed": {"barrier for electrons": "an error in a change of 1.63 eV, against a bar of 0.50 and 1.60 for predicting no change"}}, "known_limit": "Against 12 measured cases on GaN and SiC, ten of this method's conduction edges were within about 0.8 eV, as often high as low. MgO's was about 3 eV too low, and that of an oxide of Al and Ti 1.5 eV too high. So a change in the barrier for electrons between insulators was no better than predicting none.", "caveats": ["By our own rule, a cell is partly crystallised if its cations' strongest Bragg peak is over half a perfect crystal's. Glassy ones have 0.15 to 0.4 of it, and some lie between.", "The hybrid's gaps of these glasses can miss those of real films by about 2 eV either way. Silica's is 9.9 eV against a measured 8.9 (Afanas'ev and Stesmans, 2000), and MgO's barriers on GaN are 2.3 eV for holes and 0.1 for electrons, against a measured 1.2 and 2.8 (Supardan and colleagues, 2019)."], "quench_ps": 13.8, "partly_crystallised": false, "density_g_cm3": 3.661, "optical_permittivity_zz": 3.492, "gap_ev": {"r2scan": 3.528, "hse06": 4.451, "dielectric_dependent_pbe0": 5.493, "dielectric_dependent_pbe0_with_vibrations": 5.297}, "cations": {"Ca": {"anions_around": 5.152, "median_bond_angstrom": 2.321}, "Y": {"anions_around": 5.857, "median_bond_angstrom": 2.296}}, "largest_force_left_ev_angstrom": 0.05, "structure_from_learned_potential": {"lattice_angstrom": [[11.645, 0.0, 0.0], [0.0, 11.645, 0.0], [0.0, 0.0, 11.645]], "sites_fractional": [["O", 0.8631, 0.274, 0.2051], ["O", 0.3907, 0.9798, 0.9192], ["Y", 0.4153, 0.3977, 0.8123], ["O", 0.6408, 0.2392, 0.4185], ["Ca", 0.1191, 0.4392, 0.7316], ["Ca", 0.7425, 0.7002, 0.9214], ["O", 0.3786, 0.8771, 0.1707], ["Ca", 0.0184, 0.1732, 0.8454], ["O", 0.5307, 0.7804, 0.4748], ["O", 0.894, 0.5216, 0.2992], ["Ca", 0.5179, 0.9496, 0.7647], ["O", 0.3907, 0.5821, 0.9073], ["Ca", 0.0116, 0.8967, 0.4697], ["Y", 0.7765, 0.3792, 0.3462], ["O", 0.5574, 0.4992, 0.7265], ["Ca", 0.7149, 0.3182, 0.0728], ["Ca", 0.2434, 0.3269, 0.0637], ["Ca", 0.1985, 0.6046, 0.9577], ["O", 0.8703, 0.002, 0.1111], ["Ca", 0.2043, 0.8655, 0.7527], ["Y", 0.4567, 0.6555, 0.7423], ["Y", 0.2653, 0.1107, 0.328], ["Y", 0.2365, 0.0529, 0.0105], ["Ca", 0.4381, 0.7924, 0.0023], ["O", 0.8316, 0.5753, 0.7744], ["O", 0.1243, 0.952, 0.119], ["O", 0.327, 0.7516, 0.6546], ["O", 0.1874, 0.478, 0.4276], ["O", 0.9037, 0.1081, 0.6904], ["O", 0.8553, 0.0176, 0.4057], ["Y", 0.4945, 0.1232, 0.5205], ["O", 0.1036, 0.1938, 0.3482], ["O", 0.9083, 0.308, 0.4784], ["Ca", 0.7515, 0.18, 0.7977], ["O", 0.1586, 0.2625, 0.6532], ["O", 0.5606, 0.7746, 0.8391], ["O", 0.092, 0.197, 0.0289], ["O", 0.1154, 0.4496, 0.175], ["O", 0.4411, 0.0138, 0.3847], ["O", 0.3771, 0.4374, 0.1656], ["Ca", 0.6914, 0.8858, 0.4635], ["Ca", 0.9862, 0.8588, 0.9938], ["Ca", 0.7352, 0.6074, 0.175], ["Ca", 0.0068, 0.1141, 0.1821], ["O", 0.5627, 0.3451, 0.9236], ["O", 0.1934, 0.6756, 0.1399], ["O", 0.3306, 0.1509, 0.1487], ["Ca", 0.8431, 0.8582, 0.2401], ["O", 0.8477, 0.7987, 0.5732], ["Ca", 0.4865, 0.0381, 0.2024], ["Ca", 0.0351, 0.1747, 0.5297], ["O", 0.995, 0.7584, 0.3345], ["O", 0.0991, 0.742, 0.8632], ["Y", 0.3098, 0.3752, 0.5275], ["Y", 0.7144, 0.4417, 0.8331], ["O", 0.2781, 0.7061, 0.3816], ["O", 0.7172, 0.5179, 0.002], ["O", 0.6472, 0.0278, 0.6026], ["Ca", 0.75, 0.1095, 0.2617], ["Ca", 0.5198, 0.5151, 0.0569], ["O", 0.0202, 0.5665, 0.6052], ["O", 0.8597, 0.8363, 0.8467], ["Y", 0.2881, 0.1501, 0.7369], ["Ca", 0.4878, 0.3369, 0.2939], ["O", 0.3671, 0.234, 0.4195], ["O", 0.3772, 0.0202, 0.6377], ["Y", 0.2101, 0.8327, 0.2449], ["O", 0.1888, 0.9523, 0.3953], ["Ca", 0.4992, 0.1615, 0.9607], ["Ca", 0.5834, 0.6074, 0.4337], ["O", 0.7289, 0.7201, 0.342], ["Y", 0.872, 0.6518, 0.4412], ["O", 0.6405, 0.0499, 0.8697], ["O", 0.6558, 0.9391, 0.2332], ["Y", 0.2636, 0.5448, 0.2658], ["Ca", 0.3594, 0.8686, 0.4956], ["O", 0.1585, 0.0445, 0.829], ["O", 0.4555, 0.4623, 0.4445], ["Ca", 0.532, 0.7992, 0.2692], ["O", 0.3308, 0.2444, 0.8944], ["Ca", 0.782, 0.1613, 0.536], ["O", 0.0952, 0.7972, 0.6112], ["O", 0.6419, 0.4365, 0.2262], ["O", 0.7388, 0.5083, 0.4917], ["O", 0.8702, 0.7294, 0.0903], ["O", 0.732, 0.3189, 0.678], ["Ca", 0.5897, 0.3845, 0.5735], ["Ca", 0.0085, 0.6271, 0.1858], ["Ca", 0.9858, 0.3662, 0.0394], ["Ca", 0.0416, 0.3764, 0.3375], ["O", 0.619, 0.1519, 0.1141], ["Ca", 0.8679, 0.4407, 0.6157], ["Y", 0.9592, 0.7131, 0.7267], ["O", 0.2912, 0.5023, 0.6763], ["O", 0.126, 0.4323, 0.9171], ["O", 0.5669, 0.6962, 0.1103], ["Y", 0.1978, 0.6461, 0.5479], ["Ca", 0.8003, 0.9408, 0.705], ["O", 0.8473, 0.2986, 0.9125], ["Ca", 0.7047, 0.9799, 0.0339], ["O", 0.4306, 0.2756, 0.6569]]}, "structure_after_r2scan": {"lattice_angstrom": [[11.718, 0.227, 0.039], [0.227, 11.67, -0.433], [0.039, -0.433, 11.401]], "sites_fractional": [["O", 0.8656, 0.2709, 0.196], ["O", 0.3423, 0.9125, 0.9146], ["Y", 0.4172, 0.4043, 0.8105], ["O", 0.6603, 0.2477, 0.4198], ["Ca", 0.1263, 0.4365, 0.7172], ["Ca", 0.7296, 0.7128, 0.9099], ["O", 0.3551, 0.9216, 0.2804], ["Ca", 0.0027, 0.1737, 0.83], ["O", 0.5303, 0.7769, 0.4835], ["O", 0.903, 0.5243, 0.2968], ["Ca", 0.4887, 0.938, 0.7807], ["O", 0.3895, 0.587, 0.9112], ["Ca", 0.9989, 0.9131, 0.509], ["Y", 0.7915, 0.3783, 0.3432], ["O", 0.5609, 0.4956, 0.7351], ["Ca", 0.7233, 0.2934, 0.07], ["Ca", 0.2365, 0.3225, 0.0568], ["Ca", 0.1949, 0.6052, 0.962], ["O", 0.85, 0.9975, 0.127], ["Ca", 0.1992, 0.8585, 0.7725], ["Y", 0.4539, 0.6506, 0.7372], ["Y", 0.2591, 0.1, 0.3043], ["Y", 0.219, 0.0433, 0.9987], ["Ca", 0.4414, 0.7756, 0.0065], ["O", 0.8304, 0.5805, 0.781], ["O", 0.1229, 0.9594, 0.1329], ["O", 0.3242, 0.7532, 0.6559], ["O", 0.2133, 0.4816, 0.4207], ["O", 0.9406, 0.0844, 0.6575], ["O", 0.8543, 0.0114, 0.4046], ["Y", 0.5205, 0.1181, 0.5016], ["O", 0.1131, 0.2096, 0.3167], ["O", 0.9225, 0.3122, 0.4741], ["Ca", 0.6213, 0.1995, 0.7612], ["O", 0.1839, 0.2682, 0.6166], ["O", 0.5561, 0.7701, 0.8365], ["O", 0.082, 0.1913, 0.0184], ["O", 0.127, 0.456, 0.1685], ["O", 0.5892, 0.9996, 0.3576], ["O", 0.3859, 0.4017, 0.1517], ["Ca", 0.6858, 0.8841, 0.4866], ["Ca", 0.9767, 0.8541, 0.011], ["Ca", 0.7561, 0.6038, 0.1744], ["Ca", 0.9932, 0.1206, 0.1786], ["O", 0.5712, 0.341, 0.9204], ["O", 0.2061, 0.685, 0.1496], ["O", 0.3326, 0.1332, 0.121], ["Ca", 0.8556, 0.861, 0.2564], ["O", 0.8427, 0.8053, 0.5902], ["Ca", 0.4886, 0.0256, 0.1894], ["Ca", 0.0579, 0.1669, 0.4989], ["O", 0.0019, 0.7665, 0.3501], ["O", 0.0866, 0.7406, 0.874], ["Y", 0.3269, 0.367, 0.5119], ["Y", 0.7232, 0.4427, 0.8445], ["O", 0.2626, 0.7153, 0.3967], ["O", 0.6854, 0.5597, 0.9997], ["O", 0.663, 0.0543, 0.6182], ["Ca", 0.7357, 0.103, 0.2797], ["Ca", 0.5197, 0.5054, 0.0735], ["O", 0.0172, 0.5668, 0.6022], ["O", 0.8429, 0.8609, 0.867], ["Y", 0.2892, 0.152, 0.7143], ["Ca", 0.5104, 0.3178, 0.2805], ["O", 0.3877, 0.2047, 0.3942], ["O", 0.4026, 0.0241, 0.6203], ["Y", 0.1856, 0.8384, 0.2767], ["O", 0.1585, 0.9917, 0.424], ["Ca", 0.479, 0.194, 0.9978], ["Ca", 0.5758, 0.6004, 0.3962], ["O", 0.7334, 0.7345, 0.3378], ["Y", 0.8692, 0.6588, 0.4465], ["O", 0.5936, 0.0658, 0.8821], ["O", 0.5816, 0.8699, 0.101], ["Y", 0.3011, 0.5571, 0.2615], ["Ca", 0.358, 0.8615, 0.501], ["O", 0.1658, 0.0561, 0.8069], ["O", 0.4674, 0.4533, 0.4359], ["Ca", 0.5303, 0.811, 0.2826], ["O", 0.3391, 0.2473, 0.8759], ["Ca", 0.8051, 0.1699, 0.5441], ["O", 0.0867, 0.7932, 0.6271], ["O", 0.6567, 0.4352, 0.22], ["O", 0.7421, 0.5202, 0.4881], ["O", 0.8878, 0.7196, 0.1015], ["O", 0.742, 0.3197, 0.6795], ["Ca", 0.604, 0.3969, 0.5659], ["Ca", 0.0269, 0.6266, 0.1971], ["Ca", 0.99, 0.369, 0.0393], ["Ca", 0.062, 0.3933, 0.34], ["O", 0.606, 0.1646, 0.1436], ["Ca", 0.8676, 0.4489, 0.6166], ["Y", 0.9542, 0.7163, 0.7345], ["O", 0.3003, 0.4978, 0.6739], ["O", 0.1278, 0.4281, 0.9066], ["O", 0.4724, 0.6377, 0.221], ["Y", 0.1953, 0.6455, 0.5515], ["Ca", 0.8073, 0.9649, 0.7171], ["O", 0.8487, 0.3126, 0.9179], ["Ca", 0.7035, 0.9752, 0.0072], ["O", 0.4597, 0.2736, 0.6459]]}, "run_times": ["r²SCAN and HSE06 on the channel's crystal in our DFT code (8 atoms): 8 s on 16 vCPUs (Intel Xeon).", "melt and quench of the insulator on the channel with PET-MAD, 10 runs (281 atoms): 476 to 1,694 s each on 16 vCPUs (AMD EPYC, Intel Xeon).", "r²SCAN relaxation of the stack in our DFT code, 10 runs (377 atoms): 290 to 853 s each on 16 vCPUs (Intel Xeon).", "melt, quench and vibrations of the glass with PET-MAD, on its energy's gradient, 6 runs (101 atoms): 2,936 to 5,643 s each on 4 vCPUs (AMD EPYC, Intel Xeon).", "r²SCAN relaxation of the glass in our DFT code, 6 runs (101 atoms): 200 to 894 s each on 16 vCPUs (AMD EPYC, Intel Xeon).", "levels of the glass in our DFT code, once with HSE06 and twice with dielectric-dependent PBE0, 6 runs (101 atoms): 203 to 677 s each on 16 vCPUs (AMD EPYC, Intel Xeon)."]}